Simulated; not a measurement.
{"formula": "Sm3InN", "space_group": "Pm-3m", "property": "shifts of the vibrations at Γ with pressure", "method": {"name": "harmonic modes at Γ, from force constants by perturbation theory in r²SCAN, in cells with 2% less and more volume, with the shape and atoms relaxed", "program": "Our DFT code, with our own scripts for the modes and their slopes", "known_error": "In our only test on a metal, Sb, the slope was nearly twice the measured one, while in 14 insulators without moments, half of 62 measured slopes, all under 10 cm⁻¹ per GPa, were met within 0.4."}, "notes": ["A Grüneisen parameter is −d ln ν/d ln V, and a slope is that times the frequency over the bulk modulus, both at zero pressure and 0 K.", "In our tests, two codes' Grüneisen parameters differed by up to 0.15 for lines above 170 cm⁻¹, and mostly by up to 0.4 for those from 90 to 150, and none under 90 was compared. For a line near 90 cm⁻¹ that pressure softens fast, they were −5.9 and −4.4.", "In our tests on 20 non-magnetic metals in r²SCAN, 1.5 times the k-points along each axis changed the highest line's Grüneisen parameter by 3% or less in 18, and by 10 and 14% in the other two.", "The k-points can move a metal's low modes far: in our tests a denser mesh raised one by half in one metal, and made a large imaginary one real in another.", "Our tests of these vibrations against measurement had no crystal with a partly filled 4f shell in the core.", "The remaining notes are on the crystal's structure and ground state.", "Sm is calculated as trivalent, with its 4f electrons held in the core, so their moment and levels are left out. Its PAW file is pslibrary's, regenerated with an added f projector that was set by agreement with VASP."], "caution": "Some of these results are doubtful; see the notes after them.", "structure": {"cell": {"a": 4.936}, "sites": [["Sm", "3c", 0, 0.5, 0.5], ["In", "1a", 0, 0, 0], ["N", "1b", 0.5, 0.5, 0.5]], "relaxed_in": "r²SCAN", "starting_structure": "a measured one from the Crystallography Open Database"}, "values": {"highest_mode_slope_cm-1_per_GPa": 8.2, "highest_mode_gruneisen_parameter": 1.88, "least_gruneisen_parameter_of_modes_from_50_cm-1": 0.4, "modes": [{"frequency_cm-1": 98, "symmetry": "T1u", "allowed_in": "infrared", "gruneisen_parameter": 2.0, "slope_cm-1_per_GPa": 2.3, "kinetic_energy_and_motion": "In 80%, Sm 20%"}, {"frequency_cm-1": 102, "symmetry": "T2u", "allowed_in": "neither Raman nor infrared", "gruneisen_parameter": 0.4, "slope_cm-1_per_GPa": 0.5, "kinetic_energy_and_motion": "Sm 100%"}, {"frequency_cm-1": 153, "symmetry": "T1u", "allowed_in": "infrared", "gruneisen_parameter": 1.2, "slope_cm-1_per_GPa": 2.1, "kinetic_energy_and_motion": "Sm 99%"}, {"frequency_cm-1": 378, "symmetry": "T1u", "allowed_in": "infrared", "gruneisen_parameter": 1.88, "slope_cm-1_per_GPa": 8.2, "kinetic_energy_and_motion": "N 97%; stretches Sm–N"}], "bulk_modulus_GPa": 86}, "ground_state": {"method": "r²SCAN", "program": "our DFT code", "energy_above_hull_meV_per_atom": 0, "magnetic_order_without_4f_moments": "none"}, "notes_on_the_results": {"notes": ["If it's really a metal, free electrons largely hide the infrared lines.", "A separate calculation of its harmonic spectrum, by frozen waves, found no imaginary mode at its own wavevectors."]}, "run_times": {"this_property": ["Our DFT code, r²SCAN relaxation in a fixed cell, 3 runs (5 atoms, 686 k-points, 1 step): 14 to 17 s each on 4 vCPUs (Intel Xeon), summing to 47 s.", "Our DFT code, r²SCAN DFPT Γ-point phonons with their ground state, 3 runs (5 atoms, 686 k-points): 48 s to 2.5 min each on 16 vCPUs (Intel Xeon), summing to 5.2 min.", "Together these used 86 vCPU-minutes."]}}